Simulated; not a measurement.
{"property": "core-level binding energies and their shifts (XPS)", "surface": "Ru(0001), with a quarter layer of O in hcp hollows (2×2)", "species": "MeCHO (acetaldehyde), adsorbed whole. Its O is bonded to 1 Ru of the surface.", "structure_from": "r²SCAN+rVV10 in our DFT code relaxed it, after a search with a learned potential. It's the lowest structure found in which the adsorbate stays whole, and its reactions, which may lead lower, weren't searched for. In that functional it lies at -1.21 eV from the clean slab and the free adsorbate.", "series": ["Core levels after adsorption of aldehydes and ketones on Ru(0001), with a quarter layer of O in hcp hollows (2×2), changing the groups on the carbonyl", "Core levels after adsorption of MeCHO on metals with adsorbed O, changing the metal, with its usual cover of O", "Core levels after adsorption of MeCHO on the metals, nitrides and oxides that meet in selective deposition, changing the surface", "Core levels after adsorption of MeCHO on Ru(0001), changing how the surface is ended"], "slab": "The slab was cut from the bulk crystal, with 4 atomic layers. The lowest 2 are held at the bulk's places. Here its cell has 64 Ru, 5 O, 2 C and 4 H in all, on 1.01 nm², which makes 0.99 of the added species per nm².", "definition": "A binding energy is the energy that takes one electron out of that atom's core shell, with the other electrons relaxed and the nuclei held, as in the main line of an X-ray photoelectron spectrum (XPS). It counts from the Fermi level. For a shift from a gas, the clean face's work function is added. A shift is this line less the other, so that a positive one is a higher binding energy. Its initial-state part is the change in the depth of the shell's Kohn–Sham level without a hole, and its final-state part is the rest, which is negative where the hole is better screened. Satellites, multiplets and vibrations are left out.", "method": "Plane-wave PAW DFT in VASP 6.6.1, in r²SCAN, RPBE and PBEsol, all on that one structure, with a cutoff of 450 eV, real-space projectors, Gaussian smearing of 0.15 eV, a shifted 3×3 mesh, and the Coulomb kernel cut off across the vacuum. The PAW files are Ru, O, C and H. Each energy is the difference of two self-consistent total energies, with and without the hole (ΔSCF). The hole is spherical and has no spin, and the rest of the core is frozen. The runs have no spin. The electron goes to the Fermi level. Our own classical correction, for a charge and its mirror image with the calculated dipole, takes out the repulsion of the hole's periodic images. Charges are Bader's, from critic2, and count the hole's own. They're only a rough guide to a shift, since a hole makes its atom's basin swell, and the border between two atoms of one element moves easily. So a species' gain of Bader electrons overstates what the hole draws from the slab, most of all where its atom is bonded to the surface. A bond here is a distance within about 0.4 Å of the sum of two covalent radii.", "scale": "The calculation gives only differences, so each functional is made to match one measured line of each element, which no shift depends on: O 1s at 539.9 eV in H2O gas (as given by Ozaki et al., 2016); C 1s at 290.84 eV in CH4 gas (as given by Wang and Chong, 2025); Ru 3d5/2 at 280 eV from the Fermi level in ruthenium (as given by the X-Ray Data Booklet).", "known_errors": "Our lab check was on faces of metals, clean and with atoms or small molecules. r²SCAN missed 19 measured shifts of the substrate's own top atoms by 0.07 eV on average, or 20% of their mean size (RPBE by 0.06 eV and PBEsol by 0.06 eV), and by 0.1 at most, and had the right sign in 15 of the 15 of 0.2 eV or more. It missed 34 binding energies by 0.20 eV on average, or 0.05% (RPBE by 0.26 eV and PBEsol by 0.27 eV), and by 0.7 at most. In a change of those from one species or surface to another it missed by 0.29 eV, or 23% of the changes' mean size. That met our own marks. On the molecules by which we chose the PAW files, r²SCAN's shifts differed on average from those of all-electron PySCF, whose whole core relaxes, by 0.03 eV for O (2%; 8 molecules; 0.05 eV in the final-state part alone), 0.05 eV for C (1%; 10 molecules; 0.03 eV in the final-state part alone) and 0.34 eV for Ru (5%; 3 molecules; 0.07 eV in the final-state part alone). In tests on Al, Cu or Ru, a line moved by 0.02 eV on average and 0.07 at most with the holes twice as far apart, at the same coverage (6 holes, in PBEsol); by 0.01 eV on average and 0.02 at most with a finer k-mesh (6 holes, in PBEsol); by 0.04 eV on average and 0.14 at most with a cutoff of 600 eV and exact projectors (6 holes, in r²SCAN). At the top of a tall species the holes' distance moved one by 0.11 eV. No thicker slab of a metal was tested. No shift of a surface species from a free molecule was checked against measurements, and such a one also has the error of the face's vacuum level. The lines are for this coverage, and include the field of the species in the other cells. In three PBEsol tests outside metals, a quarter of the coverage moved a line by 0.14 to 0.37 eV, or 14 to 27% of the species' change to the vacuum level. A line also depends on its structure: bonds 0.02 Å shorter moved one molecule's Hf 4f by 0.22 eV.", "substrate": {"about": "Its own lines are of a hole in a supercell of 96 atoms of the bulk crystal, at the slab's calculated lattice. The scales' crystals have lattices of their own, so even a pure metal's line can differ a little from the one that sets its scale.", "binding_energy_eV": {"Ru 3d5/2": {"r²SCAN": 279.99, "RPBE": 280.0, "PBEsol": 279.99}}, "clean_face's_work_function_eV": {"r²SCAN": 5.21, "RPBE": 5.02, "PBEsol": 5.3}, "work_function_with_the_species_in_r²SCAN_eV": 3.99}, "lines": [{"line": "O 1s", "atom": "O1", "which_is": "O in MeCHO, bonded to C, and to Ru of the surface", "atoms_like_it_with_itself": 1, "bond_lengths_ang": {"C": [1.23], "surface Ru": [2.13]}, "height_over_the_clean_face's_outermost_heavy_atom_ang": 0.9, "binding_energy_eV": {"r²SCAN": 532.08, "RPBE": 531.97, "PBEsol": 532.11}, "shifts": [{"from": "free MeCHO's O bonded to C", "eV": {"r²SCAN": -1.16, "RPBE": -1.43, "PBEsol": -1.14}, "initial-state_part_in_r²SCAN_eV": 2.64, "final-state_part_in_r²SCAN_eV": -3.8}], "in_r²SCAN": {"bader_charge_without_and_with_the_hole_e": [-1.14, -0.75], "species'_gain_of_bader_electrons_with_the_hole": 0.82, "correction_for_the_hole's_images_already_included_eV": 0.0}}, {"line": "C 1s", "atom": "C2", "which_is": "C in MeCHO, bonded to H, O and C", "atoms_like_it_with_itself": 1, "bond_lengths_ang": {"H": [1.1], "O": [1.23], "C": [1.48]}, "height_over_the_clean_face's_outermost_heavy_atom_ang": 1.8, "binding_energy_eV": {"r²SCAN": 285.56, "RPBE": 285.4, "PBEsol": 285.53}, "shifts": [{"from": "free MeCHO's C bonded to H, O and C", "eV": {"r²SCAN": -3.29, "RPBE": -3.45, "PBEsol": -3.19}, "initial-state_part_in_r²SCAN_eV": 1.75, "final-state_part_in_r²SCAN_eV": -5.04}], "in_r²SCAN": {"bader_charge_without_and_with_the_hole_e": [0.88, -0.23], "species'_gain_of_bader_electrons_with_the_hole": 1.04, "correction_for_the_hole's_images_already_included_eV": 0.0}}, {"line": "C 1s", "atom": "C3", "which_is": "C in MeCHO, bonded to 3 H and C", "atoms_like_it_with_itself": 1, "bond_lengths_ang": {"H": [1.09, 1.09, 1.09], "C": [1.48]}, "height_over_the_clean_face's_outermost_heavy_atom_ang": 3.2, "doubt": "With a hole in every cell the work function is under 2 eV, so the species probably draws too many electrons. In one such test, putting the holes twice as far apart cut those by 30%, and the line by 0.11 eV.", "binding_energy_eV": {"r²SCAN": 285.62, "RPBE": 285.63, "PBEsol": 285.5}, "shifts": [{"from": "free MeCHO's C bonded to 3 H and C", "eV": {"r²SCAN": -0.64, "RPBE": -0.77, "PBEsol": -0.67}, "initial-state_part_in_r²SCAN_eV": 1.45, "final-state_part_in_r²SCAN_eV": -2.09}], "in_r²SCAN": {"bader_charge_without_and_with_the_hole_e": [-0.03, -1.1], "species'_gain_of_bader_electrons_with_the_hole": 0.63, "correction_for_the_hole's_images_already_included_eV": -0.23}}, {"line": "Ru 3d5/2", "atom": "Ru4", "which_is": "surface Ru bonded to 9 Ru, and to O of the species", "atoms_like_it_with_itself": 1, "bond_lengths_ang": {"Ru": "2.58 to 2.72", "species O": [2.13]}, "height_over_the_clean_face's_outermost_heavy_atom_ang": -1.2, "binding_energy_eV": {"r²SCAN": 279.75, "RPBE": 279.77, "PBEsol": 279.79}, "shifts": [{"from": "the substrate's own line", "eV": {"r²SCAN": -0.25, "RPBE": -0.23, "PBEsol": -0.2}, "initial-state_part_in_r²SCAN_eV": -0.22, "final-state_part_in_r²SCAN_eV": -0.03}], "in_r²SCAN": {"bader_charge_without_and_with_the_hole_e": [0.17, -0.13], "correction_for_the_hole's_images_already_included_eV": 0.0}}], "agreement_of_the_functionals": {"shifts_whose_sign_they_agree_on": 4, "shifts_whose_sign_they_disagree_on": 0, "their_mean_span": "0.18 eV, or 14% of the shifts' mean size"}, "clean_face's_top_atoms'_binding_energies_in_r²SCAN_eV": ["O bonded to 3 Ru, 0.0 Å deep: 530.12", "Ru bonded to O and 9 Ru, 1.1 Å deep: 280.10", "Ru bonded to 9 Ru, 1.2 Å deep: 279.49", "Ru bonded to 12 Ru, 3.2 Å deep: 280.20"], "structure": {"about": "In Å, with z along the outward normal. The atoms with lines are numbered, and the rest of the species and the slab's nearest atoms follow.", "cell_ang": [[10.788, 0.0, 0.0], [-5.394, 9.343, 0.0], [0.0, 0.0, 22.0]], "atoms": ["O1 0.00 0.00 0.00", "C2 -0.77 0.44 0.85", "C3 -0.50 0.30 2.29", "Ru4 -0.10 0.05 -2.12", "H -0.46 1.29 2.75", "H 0.43 -0.24 2.47", "H -1.34 -0.22 2.76", "H -1.68 0.97 0.53", "Ru -0.09 -1.53 -4.16", "Ru -1.46 0.84 -4.16", "Ru 1.28 0.84 -4.16", "Ru -1.36 -2.34 -2.07", "Ru -2.80 0.14 -2.08", "Ru -1.52 2.36 -2.08", "Ru 1.35 2.35 -2.07", "Ru 1.18 -2.34 -2.07", "Ru 2.62 0.14 -2.07", "O -2.77 -1.50 -0.92", "O -0.09 3.14 -0.92", "O 2.60 -1.51 -0.94"]}, "run_times": ["the ground state of a slab in VASP, in PBEsol and then RPBE and then r²SCAN (75 atoms): 1,567 s on 16 vCPUs (Intel Xeon).", "a core hole of a slab in VASP, in PBEsol and then RPBE and then r²SCAN, 4 runs (75 atoms): 1,454 to 2,317 s each on 16 vCPUs (AMD EPYC, Intel Xeon)."]}